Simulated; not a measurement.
{"formula": "La2Rh2Zn15", "space_group": "R-3m", "property": "Bader charges", "method": {"name": "r²SCAN, with Bader's analysis of the density", "program": "our DFT code", "known_error": "In our tests on over 100 crystals, our DFT code's and VASP's mean charges of an element differed by 0.01 e in the median, and by about 0.3 e at most, in perchlorates, where our DFT code's match a calculation with all the electrons."}, "notes": ["Sites are numbered by element in the order of the structure's list, and are given only where an element's atoms differ by 0.05 e or more.", "A Bader charge is not an oxidation state: in a salt it's usually smaller, and in an alloy it also counts how the atoms share the space.", "Our own script averages the atoms' charges, and gives any maximum of the density on a bond between two like atoms of a non-metal or metalloid to those atoms.", "Electrons between the atoms, as in an electride, count as an atom's unless the density has a maximum there."], "values": {"mean_charges_e": {"La": 1.44, "Rh": -0.69, "Zn": -0.1}, "charges_of_unlike_sites_e": {"Zn1": 0.0, "Zn2": -0.11, "Zn3": -0.14}, "mean_basin_volumes_Å3": {"La": 22.0, "Rh": 18.5, "Zn": 15.1}}, "structure": {"cell": {"a": 9.051, "c": 12.984}, "sites": [["La", "6c", 0, 0, 0.3355], ["Rh", "6c", 0, 0, 0.1106], ["Zn", "9d", 0.5, 0, 0.5], ["Zn", "18f", 0.2773, 0, 0], ["Zn", "18h", 0.1659, 0.8341, 0.1795]], "relaxed_in": "r²SCAN", "starting_structure": "a calculated one from the Alexandria database"}, "ground_state": {"method": "r²SCAN", "program": "our DFT code", "energy_above_hull_meV_per_atom": 28, "magnetic_order": "none"}, "run_times": {"this_property": ["Our DFT code, r²SCAN single point with Bader charges (19 atoms, 400 k-points): 24 s on 16 vCPUs (AMD EPYC)."]}}